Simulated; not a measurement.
{"formula": "Fe2NiIr", "space_group": "Pmmm", "property": "electric field gradients and quadrupole couplings", "method": {"name": "r²SCAN", "program": "our DFT code", "known_error": "These runs use our DFT code's usual PAW data, as the ground state did."}, "notes": ["The gradients are for atoms at rest. Vzz is the tensor's principal value of largest size. A coupling is the size of eQVzz/h, for the isotope's tabulated quadrupole moment Q (Stone, IAEA, INDC(NDS)-0833, 2021).", "Spin–orbit coupling is left out, which can move the gradients at and beside Ir. In our tests it moved some heavy elements' by next to nothing, and Bi's in Bi₂Se₃ by over half.", "The gradients are those of the magnetic state, whose order, uneven filling of the orbitals or slight distortion can give a site a gradient or an asymmetry that the structure's symmetry forbids. Where it makes a site's atoms differ, the largest is given. An NQR line leaves out the hyperfine field of that order, which would split it.", "The remaining notes are on the crystal's structure and ground state.", "r²SCAN puts the magnetic metals Cr, Fe and Co too low in energy beside many of their compounds, so one that has been made can seem unstable, most of all where that element is among its competing phases.", "r²SCAN can give a metal moments that are too large, or that the real one lacks, and can choose the wrong order."], "caution": "Some of these results are doubtful; see the notes after them.", "values": {"sites": {"Fe": {"Vzz_1e21_V_per_m2": -1.03, "asymmetry": 0.08}, "Ni": {"Vzz_1e21_V_per_m2": -5.48, "asymmetry": 0.67, "isotope": "61Ni", "quadrupole_coupling_size_MHz": 21.5, "highest_NQR_line_MHz": 11.5}, "Ir": {"Vzz_1e21_V_per_m2": 17.4, "asymmetry": 0.28, "Vzz_axis": "along b", "isotope": "191Ir", "quadrupole_coupling_size_MHz": 344, "highest_NQR_line_MHz": 174}}}, "structure": {"cell": {"a": 2.767, "b": 3.39, "c": 5.351}, "sites": [["Fe", "2q", 0, 0, 0.2453], ["Ni", "1f", 0.5, 0.5, 0], ["Ir", "1h", 0.5, 0.5, 0.5]], "relaxed_in": "r²SCAN", "starting_structure": "a calculated one from the Alexandria database"}, "ground_state": {"method": "r²SCAN", "program": "our DFT code", "energy_above_hull_meV_per_atom": 73, "magnetic_order": "antiferromagnetic"}, "notes_on_the_results": {"notes": ["By Löwdin's projections in our DFT code, Ir's d orbitals hold 8.15 electrons, and dxy + dx²−y² − (dxz + dyz)/2 − dz² is −0.01, with z along the axis of Vzz. These counts move charge from anions to cations, so they compare only between sites with like neighbours, and to about 0.03 electron. A positive imbalance makes Vzz more positive, but uneven p orbitals, which aren't counted, often outweigh it.", "The gradient at Ir is less sure than the known error says.", "The gradient at Ni is less sure than the known error says. In our repeats of gradients over 0.3 × 10²¹ V/m² that passed our other checks, our DFT code's and VASP's sizes differed by over a quarter at 17 of 48 sites of Ni, against 4% of the sites of most other elements.", "At Fe and Ni, a coarser mesh of k-points may change the gradient by up to a quarter, or by 0.04 × 10²¹ V/m² where it is small."]}, "run_times": {"this_property": ["Our DFT code, r²SCAN single point with electric field gradients (8 atoms, 3,960 k-points, spin-polarised): 2.1 min on 16 vCPUs (Intel Xeon).", "Our DFT code, r²SCAN single point with electric field gradients on a coarser k-mesh as a check (8 atoms, 1,900 k-points, spin-polarised): 79 s on 16 vCPUs (Intel Xeon).", "Our DFT code, r²SCAN single point (8 atoms, 2,048 k-points, spin-polarised): 68 s on 16 vCPUs (Intel Xeon).", "Together these used 73 vCPU-minutes."]}}